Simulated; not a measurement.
{"formula": "RbAgInF6", "space_group": "C2", "property": "refractive index and optical absorption", "method": {"name": "r²SCAN by independent particles, moved to HSE06's gap, without excitons, local fields, phonons or spin–orbit coupling", "program": "dft", "known_error": "We have no test on magnets, and in our tests on 54 other crystals with direct gaps over 1.2 eV, it missed the refractive index measured below the gap by 3% on average."}, "notes": ["Spin–orbit coupling, which is left out, may change the gap and this spectrum.", "The onsets share the error of HSE06's gap. We have no test on such magnets, and in our tests on 44 magnetic insulators of 3d metals HSE06 missed the measured gap by 0.7 eV on average.", "Coordinates of k are in the reciprocal axes of the conventional cell.", "The remaining notes are on the crystal's structure and ground state.", "r²SCAN can choose the wrong magnetic order, or give one to a crystal that really has none."], "caution": "Some of these results are doubtful; see the notes after them.", "values": {"refractive_index_at_long_wavelengths": 1.47, "electronic_permittivity": 2.16, "refractive_index_at_589_nm": 1.49, "refractive_index_at_589_nm_by_polarisation": {"at 37° from c": 1.41, "at 39° from a": 1.51, "along b": 1.55}, "birefringence_at_long_wavelengths": 0.113, "birefringence_at_589_nm": 0.134, "abbe_number": 23, "onset_of_direct_absorption_at_1_per_μm_eV": 2.91, "onset_above_band_gap_eV": 0.04, "onset_of_direct_absorption_at_10_per_μm_eV": 4.72, "direct_absorption_at_589_nm_per_μm": 0, "efficiency_of_an_ideal_solar_cell_0.5_μm_thick_by_direct_absorption_percent": 2.2}, "structure": {"cell": {"a": 5.975, "b": 9.748, "c": 5.936, "beta": 92.03}, "sites": [["Rb", "2a", 0, 0, 0], ["Ag", "2b", 0, 0.6747, 0.5], ["In", "2b", 0, 0.336, 0.5], ["F", "4c", 0.1312, 0.5054, 0.6857], ["F", "4c", 0.1574, 0.2049, 0.7199], ["F", "4c", 0.1967, 0.8259, 0.6751]], "relaxed_in": "r²SCAN", "starting_structure": "a calculated one from the Alexandria database"}, "ground_state": {"method": "r²SCAN", "program": "dft", "energy_above_hull_meV_per_atom": 61, "magnetic_order": "ferromagnetic", "kind_of_order_is_decided_in_this_method": false}, "notes_on_the_results": {"notes": ["Every transition is moved up by 1.81 eV, which makes the least direct gap 2.91 eV, as in HSE06. The band gap in HSE06 is 2.88 eV, and without phonons nothing is absorbed between the two.", "The transition across r²SCAN's least direct gap, at the zone-boundary point k = (0, 1, 0.5), is weak: its Kane energy 2|p|²/m is 0.01 eV, as a mean over polarisations. No transition at that point up to 3.0 eV higher has a mean Kane energy of 1 eV.", "Some polarisation reaches 1 per μm at 2.91 eV, but from 3.11 to 3.98 eV none does, and only at 6.73 eV do they all. The first polarisation lies along a and the last at 26° from c, 60° apart. In between, the strongest absorption falls back to 0.00 per μm, at 3.26 eV.", "Up to 10 eV, the mean ε₂, smoothed by 0.1 eV, has 5 peaks, of which the lowest in energy and the most prominent are 0.20 at 4.1 eV, 0.74 at 4.8 eV, 1.7 at 5.5 eV and 1.2 at 6.2 eV.", "Sunlight (AM1.5G) offers 2.6 mA/cm² above the band gap of 2.88 eV, of which a film 500 nm thick on a mirror, with no reflection at its front, absorbs 0.9. With only the radiative loss of a perfect absorber with that gap, a film's efficiency would be 2.2%. That is as uncertain as the absorption near the edge.", "The shift exceeds the gap that it corrects, so the strength of the absorption near the edge is uncertain. Where that absorption is strong, the index is uncertain too, even at long wavelengths. In a magnet one shift for all transitions is crude, and those within an ion's own shell, which colour many such crystals, are missing.", "A weaker band lies below the main absorption, and the onset at 1 per μm may be either's.", "The remaining notes are on the crystal's structure and ground state.", "The magnetic order is undecided, since the lowest states are too close to rank with confidence.", "Without a U, the gap in r²SCAN of a compound with moments on an open d shell can be several times too narrow."]}, "run_times": {"this_property": ["HSE06 single point with band energies (9 atoms, 45 k-points, bands at 5 k-points, spin-polarised): 37 s on 16 vCPUs (Intel Xeon).", "r²SCAN single point with independent-particle optics (9 atoms, 240 k-points, 120-point k-mesh for the optics, 77 bands, k·p interpolation between the k-points, spin-polarised): 47 s on 16 vCPUs (Intel Xeon).", "r²SCAN single point with independent-particle optics (9 atoms, 240 k-points, 1 k-point for the optics, 14 empty bands, spin-polarised): 32 s on 16 vCPUs (Intel Xeon).", "Together these used 31 vCPU-minutes."]}}